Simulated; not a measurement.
{"property": "migration barrier of a dopant or an impurity", "host": "InP", "host_structure": "zinc-blende", "guest": "O", "defect": "interstitial O", "charge": 0, "unpaired_electrons": 0, "choice_of_charge": "A rough first look in r²SCAN tried the charges +2, 0 and −2, and set aside +2, for which it had no lowest form that held its carriers. This one was taken as the lowest of the rest over part of the gap. It needn't be the stable one at a given Fermi level.", "definition": "The highest point of the lowest path that was found on which the guest can travel without end in at least one direction, counted from the defect's lowest form (a form is a relaxed local minimum), at a fixed charge and spin. As for diffusion in equilibrium, the path needn't pass through that form, though a guest that starts there has to get out of it first. The guest may take a host atom's site while that atom stays beside it (within 3.3 Å for the lowest form, unless the path has a lower one, and about 4.7 Å on the way, or 0.3 Å more in the larger cell). It leaves out the energy to form the defect, and any trapping at others.", "method": "Plane-wave PAW DFT in our DFT code, on the host's r²SCAN lattice, with the supercell fixed and all atoms free. Forms were relaxed from many starts and joined by climbing-image elastic bands, in r²SCAN at 420 eV, in 64 sites with 2×2×2 k-points. The search then went on from its low forms and hops in 216 sites with one mean-value k-point. In all it took 67 relaxations and 46 bands in r²SCAN. r²SCAN's barrier is from single points on the deciding structures, at 520 eV with 2×2×2 k-points. HSE06's adds to each of those the change from r²SCAN to HSE06 in the 64-site cell, where both relaxed the forms and the bands. HSE06 had no search of its own. The barrier has no spin polarisation. Single points at 420 eV, with the searches' k-points, then tested the lowest form and the highest saddle against r²SCAN's triplet and, if that lay under 2.5 eV above, against a start with opposite spins. Warnings about magnetism can come from those. There is no zero-point, thermal, spin–orbit or added dispersion term.", "known_errors": "Against measured barriers of interstitials, r²SCAN missed 13 in covalent semiconductors, mostly silicon, by 0.11 eV on average (at worst 0.75 too low); 5 of H, Li and He in TiO₂, SnO₂ and In₂O₃ by 0.42 eV on average (at worst 1.15 too low); and 10 loosely measured ones, most in nitrides, by 0.43 eV on average (at worst 1.15 too low). HSE06 did about as well. None was of a halogen or in HfO₂, ZrO₂ or Al₂O₃, and a measured barrier can include trapping or be along a harder direction. The search can miss a lower form or path. A second one, with other random starts and twice the effort, moved 3 of 97 barriers by over 0.1 eV. VASP, on the same structures, came within 0.02 eV of 18 r²SCAN barriers of closed-shell defects in hosts with a gap, on average, and 0.11 at worst.", "migration_barrier_eV": {"r2SCAN": 2.27, "HSE06": 2.48}, "r2SCAN_barrier_is_for_travel": "in all three dimensions", "directions": {"about": "These are r²SCAN's as relaxed, and those by extent count from form A. Directions and planes are in the conventional cell, and stand for their equivalents, which together may span more dimensions than one path does. All but the lowest had a lighter search, and so are upper bounds.", "r2SCAN_barriers_by_extent_of_travel_eV": {"in all three dimensions": 2.33}}, "path": {"about": "Structures and energies here are r²SCAN's as relaxed, before the final single points, and energies count from form A. A letter stands for all of a form's copies by symmetry, and a hop may be taken either way. Up to five of the lowest forms are listed, with those on the path. Other atoms than those named may lie well off their sites.", "forms": {"A": {"r2SCAN_energy_eV": 0.0, "is": "O between the sites. Nearest to the guest are 1 P at 1.58 Å and 1 In at 2.05 Å."}, "B": {"r2SCAN_energy_eV": 0.01, "is": "O between the sites. Nearest to the guest are 1 P at 1.58 Å and 1 In at 2.05 Å."}, "C": {"r2SCAN_energy_eV": 1.95, "is": "O 0.9 Å from a site of P, with a displaced P atom 2.7 Å from it. Nearest to the guest are 3 In at 2.10 to 2.23 Å."}, "D": {"r2SCAN_energy_eV": 2.35, "is": "O between the sites. Nearest to the guest are 4 In at 2.22 to 2.23 Å."}}, "hops": [{"hop": 1, "between": ["A", "B"], "largest_moves": "O by 0.5 Å", "r2SCAN_energies_along_it_eV": [0.0, 0.0, 0.0, 0.01, 0.01]}, {"hop": 2, "between": ["B", "B"], "largest_moves": "O by 2.6 Å", "r2SCAN_energies_along_it_eV": [0.01, 0.0, 0.02, 0.59, 2.33, 0.99, 0.12, 0.06, 0.05, 0.06], "is_the_highest": true}, {"hop": 3, "between": ["A", "A"], "largest_moves": "O by 1.2 Å", "r2SCAN_energies_along_it_eV": [0.0, 0.23, 0.97, 0.15, 0.0]}], "a_sequence_of_hops_that_repeats": [1, 2, 1, 3], "at_the_highest_saddle": "Nearest to the guest are 1 In at 2.03 Å and 2 P at 2.06 to 2.08 Å."}, "r2SCAN_as_relaxed_by_sites_in_the_supercell_eV": {"64": 2.26, "216": 2.33, "64, for the larger cell's form and saddle": 2.26}, "structures": {"about": "The cells are the host's r²SCAN ones. The atoms are those within 4.5 Å of the guest, in Å from it, as r²SCAN relaxed them. The saddle needn't lie beside the lowest form.", "space_group": "F-43m (216)", "conventional_cell_ang": [[5.907, 0.0, 0.0], [0.0, 5.907, 0.0], [0.0, 0.0, 5.907]], "supercell_ang": [[0.0, -17.722, 0.0], [-17.722, 0.0, 0.0], [0.0, 0.0, -17.722]], "lowest_form": ["O 0.00 0.00 0.00", "P 1.26 0.65 -0.68", "In -0.65 -1.39 1.36", "In -0.28 2.07 -2.10", "P -1.92 0.38 2.65", "P -1.91 -2.68 -0.41", "In 2.67 1.93 1.02", "In 2.66 -1.06 -1.96", "P -1.78 3.34 -0.46", "P -1.78 0.42 -3.38", "P 1.17 -2.61 2.58", "In -3.25 1.84 1.02", "In -3.25 -1.06 -1.88", "P 1.14 3.33 2.52", "P 1.14 -2.55 -3.37", "In -0.33 1.86 4.01", "In -0.33 -4.04 -1.89"], "highest_saddle": ["O 0.00 0.00 0.00", "In 0.01 -0.01 -2.03", "P 1.45 -1.45 0.11", "P -1.47 1.47 0.12", "In 0.02 -2.97 1.53", "In 2.97 -0.02 1.53", "In -0.03 2.98 1.53", "In -2.98 0.03 1.53", "P -1.48 -1.48 2.97", "P 1.48 1.49 2.97", "P -1.58 -1.57 -3.09", "P 1.57 1.58 -3.09", "In 2.91 -2.91 -1.43", "In -2.92 2.92 -1.43", "In -2.96 -2.95 -1.41", "In 2.95 2.96 -1.41", "In 0.00 0.00 4.44"]}, "warnings_in_any_run_including_those_set_aside": {"cutoff_below_recommended": "The cutoff of 420 eV is below the recommended 500 eV.", "lost_moment": "An atom or the cell lost its initial magnetic moment.", "barrier_in_doubt": "The path is highest at an end point, so it has no barrier, to the accuracy of force_tolerance.", "neb_end_point": "The last end point is at least 0.036 eV higher than another geometry on the same side of the energy maximum, so the barrier from this end point is underestimated."}, "run_times": ["a first look at one charge, with several r²SCAN relaxations side by side, in our DFT code (65 atoms): 806 s on 16 vCPUs (AMD EPYC).", "a stretch of the search, which is many r²SCAN relaxations and elastic bands, in our DFT code, 3 runs (65 atoms): 1,748 to 6,141 s each on 16 vCPUs (AMD EPYC).", "r²SCAN single point, in our DFT code, 2 runs (65 atoms): 60 to 74 s each on 16 vCPUs (AMD EPYC).", "a stretch of the search, which is many r²SCAN relaxations and elastic bands, in our DFT code (217 atoms): 3,818 s on 32 vCPUs (AMD EPYC).", "r²SCAN single point, at the higher cutoff and on the finer mesh, in our DFT code, 2 runs (217 atoms): 373 to 443 s each on 16 vCPUs (AMD EPYC).", "relaxations in r²SCAN and then in HSE06, in our DFT code (65 atoms): 359 s on 16 vCPUs (AMD EPYC).", "elastic bands in r²SCAN and then in HSE06, with their ends' relaxations, in our DFT code (65 atoms): 1,357 s on 16 vCPUs (AMD EPYC).", "HSE06 single point, in our DFT code (65 atoms): 212 s on 16 vCPUs (AMD EPYC).", "r²SCAN single points that test a closed shell against spin-polarised states, in our DFT code (217 atoms): 457 s on 32 vCPUs (AMD EPYC).", "r²SCAN and HSE06 single points that test a closed shell against spin-polarised states, in our DFT code, 2 runs (65 atoms): 1,103 to 1,293 s each on 16 vCPUs (AMD EPYC)."]}